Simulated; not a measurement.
{"formula": "BaFeOsO6", "space_group": "P312", "property": "relaxed structure and formation energy", "method": {"name": "r²SCAN+U (U = 2.5 eV on Fe)", "program": "dft", "known_error": "On oxides and halides with a U in our tests, it missed measured formation enthalpies by 0.03 eV per atom and volumes by 1% on average. Its competing phases and elements may have used any of our builds. Put on one zero, their energies agreed within 0.13 meV per atom in nine of ten, but about one magnetic run in fifty ended in another state."}, "notes": ["A learned potential took the relaxation's first steps, and DFT finished it. No distortion of lower symmetry was looked for, except any that an order of spins or orbitals brings, so the crystal may be unstable against one.", "The values with spin–orbit coupling rest on a further run, with no atom moved and the spins started along c. All the others leave it out.", "The hull is built from a list of measured and predicted phases of these elements, in the same method. Most of those were relaxed by a learned potential and then loosely by DFT, which in a few left the potential's cell as it was.", "The energies of the metals with a U, and of O₂, F₂ and Cl₂, each have a shift that is fitted to measured formation enthalpies.", "The formation energy is relative to bcc Ba, Fe's fitted energy, hcp Os and O₂'s fitted energy.", "Our list of phases has no other structure of this formula, so none was compared.", "Its gap is called direct or indirect in the zone of the magnetic cell, which is twice as large as the crystal's primitive cell and folds its bands.", "With spin–orbit coupling a gap in r²SCAN+U is usually too narrow, so it needn't be nearer the real one than the gap without.", "The magnetic orders were compared without spin–orbit coupling, which is strong on Os, and can change which is lowest.", "r²SCAN+U can choose the wrong magnetic order, or give one to a crystal that really has none."], "caution": "Some of these results are doubtful; see the notes after them.", "values": {"formation_energy_eV_per_atom": -1.82, "energy_above_hull_meV_per_atom": 38, "band_gap_eV": 0.14, "gap_is_direct": true, "least_direct_gap_eV": 0.14, "density_g_per_cm3": 5.95, "volume_Å3_per_atom": 14.87, "magnetic_order": "antiferromagnetic", "kind_of_order_is_decided_in_this_method": true, "net_moment_μB_per_formula_unit": 0.0, "formation_energy_with_spin_orbit_eV_per_atom": -1.821, "band_gap_with_spin_orbit_eV": 0.0, "dimensions_of_bonding": 3, "is_polar": false, "nearest_neighbours_Å": {"Os–O": 1.88, "Fe–O": 2.0, "Ba–O": 2.71}, "neighbours": {"Ba": "6 O at 2.71 Å [BaO₆ octahedron, angles 85 to 97°; 6 more O at 3.57 Å]", "Fe": "6 O at 2.00 Å", "Os": "6 O at 1.88 Å [OsO₆ octahedron, angles 80 to 103°]", "O": "1 Os at 1.88 Å, 1 Fe at 2.00 Å (Os–O–Fe 103°) and 1 Ba at 2.71 Å"}, "shortest_distances_of_other_pairs_Å": {"Fe–Os": 3.04}, "lowest_mixture_of_other_formulas": [{"formula": "BaOsO5", "space_group": "R32", "share_of_atoms": 0.389, "formation_energy_eV_per_atom": -1.837, "structure_is_from": "our own calculations"}, {"formula": "Fe2O3", "space_group": "R-3c", "share_of_atoms": 0.278, "formation_energy_eV_per_atom": -1.703, "structure_is_from": "the Materials Project"}, {"formula": "BaOs2O6", "space_group": "P-1", "share_of_atoms": 0.167, "formation_energy_eV_per_atom": -1.801, "structure_is_by_analogy": true}, {"formula": "Ba2OsO6", "space_group": "P-3m1", "share_of_atoms": 0.167, "formation_energy_eV_per_atom": -2.221, "structure_is_from": "our own calculations"}], "energy_above_that_mixture_meV_per_atom": 38}, "structure": {"cell": {"a": 5.267, "c": 5.57}, "sites": [["Ba", "1a", 0, 0, 0], ["Fe", "1d", "1/3", "2/3", 0.5], ["Os", "1f", "2/3", "1/3", 0.5], ["O", "6l", 0.411, 0.017, 0.696]], "relaxed_in": "r²SCAN+U (U = 2.5 eV on Fe)", "before_relaxation": {"source": "a calculated one from the Alexandria database", "space_group": "P312", "cell": {"a": 5.312, "c": 5.702}, "sites": [["Ba", "1a", 0, 0, 0], ["Fe", "1d", "1/3", "2/3", 0.5], ["Os", "1f", "2/3", "1/3", 0.5], ["O", "6l", 0.4031, 0.0168, 0.6927]]}}, "notes_on_the_results": {"notes": ["Through its 6 O, Ba shares corners with 6 Fe and 6 Os. Through its 6 O, Fe shares edges with 3 Os, and corners with 6 Ba. Through its 6 O, Os shares edges with 3 Fe, and corners with 6 Ba.", "The relaxed crystal is itself among the listed phases, one from Alexandria.", "Occupations of the d shells' natural orbitals, out of 1 for each spin, with U = 2.5 eV on Fe: Fe, majority 1.00, 0.99 × 4 and minority 0.27 × 2, 0.09 × 2, 0.08.", "The electrons with a U may settle in several states, and this is the lowest that a search found in this cell.", "With spin–orbit coupling any gap is at most 0.01 eV.", "The crystal has moments on Os, which has no U, and in our tests on such compounds so narrow a gap in r²SCAN+U was typically a seventh of HSE06's."]}, "run_times": {"relaxation_and_ground_state": ["The learned potential PET-OMat, first guess at the structure, which DFT may not use (9 atoms): 7 s on 4 vCPUs (AMD EPYC).", "r²SCAN+U single point, 16 runs: from 12 s (9 atoms, 5×5×5 k-mesh, light settings) to 44 s (9 atoms, 384 k-points, spin-polarised) on 4 vCPUs (Intel Xeon), summing to 5.3 min.", "r²SCAN+U single point, 8 runs (spin-polarised): from 12 s (18 atoms, 90 k-points, light settings) to 44 s (36 atoms, 48 k-points, light settings) on 16 vCPUs (Intel Xeon), summing to 3.0 min.", "r²SCAN+U search for the lowest filling of the orbitals, 2 runs (spin-polarised, light settings): 20 s (18 atoms, 12 k-points) and 24 s (9 atoms, 3×3×3 k-mesh) on 4 vCPUs (Intel Xeon).", "r²SCAN+U relaxation, 4 runs (spin-polarised): from 8 s (9 atoms, 150 k-points, 7 steps) to 20 s (9 atoms, 150 k-points, 6 steps) on 16 vCPUs, summing to 57 s.", "r²SCAN+U single point with band energies, 4 runs (18 atoms, spin-polarised): from 17 s (75 k-points, bands at 10 k-points) to 45 s (500 k-points, bands at 14 k-points) on 16 vCPUs, summing to 2.0 min.", "r²SCAN+U+SOC single point with band energies (18 atoms, 75 k-points, bands at 10 k-points): 25 s on 16 vCPUs (Intel Xeon).", "Together these used 2.1 vCPU-hours."]}}